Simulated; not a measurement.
{"subject": "A step of wet etching: the Si–O bond of Si(OH)₃–OGe(OH)₃, attacked in water by H₂F₃⁻, with 3 further water molecules", "context": "The cluster is a free molecule that stands for one site of SiGe's oxide, with no lattice to hold it. The etchant is met in concentrated HF. Clusters and etchants are crossed systematically, so this needn't be a workable etch, and one step's rate isn't a film's etch rate.", "cluster_smiles": "[OH][Ge]([OH])([OH])[O:2][Si:1](O)(O)O", "etchant_smiles": "[F-:3].F.F", "numbered_atoms": "1 is the centre, 2 leaves it, and 3 or an atom like it attacks. Protons on N, O, S and halogens are free to move, so the names are of the starting forms.", "total_charge": -1, "method": {"search": "A learned potential (OrbMol-v2), with a correction for the solvent that we fitted to DFT, searched at random for the complexes, intermediates and saddles, with protons passing directly or by way of the other molecules. It kept only paths on which the named etchant breaks the named bond, though a water may bind the centre too, and which leave the cluster's other bonds whole. So an attack by another of the molecules, on another bond or on a capping group may be faster. Most of that search ran on a quicker network that we taught to copy the potential, which then refined the lowest. All structures are closed shells, so no path by way of radicals, or of the solid's own electrons and holes, was searched.", "structures_and_vibrations": "B3LYP-D4 in PySCF, in a C-PCM continuum of water with SMD's radii (but at least 2 Å for metals), then converged the lowest candidates, followed each saddle downhill to both its ends by relaxations in short steps, and gave the vibrations, by differences of its forces. Its basis is def2-SVP on H to F, and def2-TZVP on heavier atoms without the main groups' f functions, with diffuse functions on N, chalcogens and halogens. Every structure, vibration and energy here is from DFT or beyond. ", "energies": "Final energies are single points by PySCF, in the def2-TZVPD basis with density fitting, in SMD's continuum of water at 25 °C, with SMD18's radii for Br and I and at least 2 Å for each metal. Elements past Kr have def2's scalar-relativistic core potentials, and there is no other relativity, no spin–orbit coupling and no counterpoise correction. The second continuum is C-PCM, with 1.2 times the van der Waals radii (1.32 Å for H, and at least 2.4 Å for metals) and no surface tensions. The values in a vacuum are on the same structures. There most ions with two or more negative charges don't bind their last electrons, which only the basis holds in. CCSD(T) is a composite estimate of its basis limit in a vacuum, with ωB97M-V's solvation energy added: Hartree–Fock in quadruple zeta, MP2's correlation extrapolated from triple and quadruple zeta (both by PySCF), and Psi4's DLPNO-CCSD(T) less its local MP2 in triple zeta, with its normal cut-offs, but for a tight one on pairs and looser ones on triples. The bases are jun-cc-pV(n+d)Z for H, B to F and Al to Cl, cc-pwCVnZ for the d block, and aug-cc-pwCVnZ less its highest diffuse shell for the heavier p block, with core potentials from Cu on. The d block's outer cores and the heavier p block's d shells are correlated, and other cores are frozen. On 14 small reactions of ours, the local approximation was 0.014 eV (0.6% of their mean size) from canonical CCSD(T) on average, and at most 0.04 eV (3%), and bound every complex a little too weakly.", "charges_and_bond_orders": "Charges, Wiberg's bond orders (both in intrinsic atomic orbitals) and frontier levels are ωB97M-V's in SMD. Atoms are numbered by their lines in that point's own structure, and angles are in degrees.", "free_energies": "A free energy adds to each method's energy the zero-point and thermal terms of a rigid rotor and harmonic oscillator, with Grimme's free-rotor entropy for soft modes, at 1 mol/L. Each state is the lowest arrangement that was found for it, with no symmetry number or entropy of conformers, so values are for one bond. Changes of conformer and of hydrogen bonds, the moves of protons away from an intermediate's centre or within the reactants' and products' complexes, and a metal's uptake of water are all taken to be fast.", "barriers_and_rates": "The barrier is the largest rise in free energy along the path, from the separate reactants, their complex, or any intermediate that is reached before that rise's top. B3LYP-D4, with estimated thermal terms, judges which minima off the path are so reached. But where such a minimum seemed deep enough to raise the barrier, and its way in lay within about 30 kJ/mol of that top, ωB97M-V at 25 °C settles it for all methods. Every method's barrier is along the path that is lowest by ωB97M-V, which needn't be its own lowest. Rates are Eyring's, with no tunnelling or recrossing. The continuum is that of pure water at 25 °C at every temperature, which is a rough stand-in for a hot or concentrated bath, and its own entropy is counted in the energy. Bringing molecules together costs a gas's entropy here, so a barrier from the separate reactants probably grows too fast with temperature, by roughly 15 kJ/mol in 100 K, and these rates give no reliable activation energy."}, "known_errors": "These calculations missed their check against measurements, in every method. On 31 measured rates of molecules in water, ωB97M-V's barriers are 13 kJ/mol (17%) off on average, which is over a hundredfold in rate. It orders 49 of 53 clearly different pairs of molecules' rates rightly, but its differences are about as far off as the measured ones are large. Against 19 etch rates of Si, Ge and their compounds, each taken as one site's barrier, it's 27 kJ/mol (30%) off, and orders only 16 of 21 clear pairs rightly, so it doesn't predict selectivities. Its 22 activation energies are 30 kJ/mol (51%) too low on average. No molecule tested an oxidation, fluoride's attack on Si, or any bond of Si or Ge but Si–O, and nothing tested HfO₂, ZrO₂, a low-k film or any III–V compound but AlN. For Si–O bonds, ωB97M-V's barriers are 13 kJ/mol (19%) too high on average for four methylsiloxanes with H₃O⁺ and OH⁻, but 30 (30%) too low against six etch rates of silica. In our own tests, three new searches in place of the one, with an earlier and less thorough way of following them up, moved 102 barriers by 4 kJ/mol (6%) on average, 13 of them by over 10, and by at most 26. Converging and vibrating the structures again in a triple-zeta basis on every atom moved 21 smaller cases' barriers by 1.2 kJ/mol (1.4%) on average, and by at most 4. The forces leave out the grid's response. Adding it, on a finer grid, moved 34 structures' free energies by 0.3 kJ/mol on average (0.4% of a typical barrier), and by at most 3.", "separate_reactants": {"about": "The zero of every level is the cluster alone at 1 mol/L, and the etchant together with its waters at 1 mol/L, each in the continuum.", "cluster": {"centre": "Si2", "centre's_charge": 1.96, "centre's_neighbours": [{"atoms": "Si2–O5", "group": "O(Ge), which leaves", "length_ang": 1.628, "bond_order": 0.73, "charge": -0.99, "hydrogen_bonds_accepted": 0}, {"atoms": "Si2–O1", "group": "OH", "length_ang": 1.63, "bond_order": 0.76, "charge": -0.91, "hydrogen_bonds_accepted": 0, "angle_from_the_leaving_atom": 112}, {"atoms": "Si2–O3", "group": "OH", "length_ang": 1.63, "bond_order": 0.76, "charge": -0.91, "hydrogen_bonds_accepted": 0, "angle_from_the_leaving_atom": 112}, {"atoms": "Si2–O4", "group": "OH", "length_ang": 1.644, "bond_order": 0.72, "charge": -0.9, "hydrogen_bonds_accepted": 1, "angle_from_the_leaving_atom": 104}], "highest_filled_eV": -11.468, "lowest_empty_eV": 0.37}, "etchant_with_its_waters": {"molecules": "HF₂⁻ + HF + 3 H₂O", "highest_filled_eV": -11.493}}, "mechanism": "associative: the centre takes a new group, and the bond breaks afterwards", "lowest_path_found": [{"point": "the reactants' complex", "molecules": "GeSiH₆O₇ + HF₂⁻ + HF + 3 H₂O", "free_energy_at_25_C_kJ_per_mol": {"ωB97M-V": -1.2, "PBE0-D3(BJ)": -8.2, "r²SCAN-D4": -16.0, "LC-ωPBE-D3(BJ)": 2.9, "ωB97M-V in C-PCM": 1.9}, "energy_without_thermal_terms_by_ωB97M-V_kJ_per_mol": -77.2, "centre": "Si6", "centre's_charge": 1.95, "centre's_neighbours": [{"atoms": "Si6–O5", "group": "O(Ge), which leaves", "length_ang": 1.628, "bond_order": 0.73, "charge": -0.99, "hydrogen_bonds_accepted": 0}, {"atoms": "Si6–O7", "group": "OH", "length_ang": 1.627, "bond_order": 0.77, "charge": -0.94, "hydrogen_bonds_accepted": 0, "angle_from_the_leaving_atom": 108}, {"atoms": "Si6–O8", "group": "OH", "length_ang": 1.635, "bond_order": 0.73, "charge": -0.91, "hydrogen_bonds_accepted": 1, "angle_from_the_leaving_atom": 113}, {"atoms": "Si6–O9", "group": "OH", "length_ang": 1.638, "bond_order": 0.75, "charge": -0.92, "hydrogen_bonds_accepted": 0, "angle_from_the_leaving_atom": 111}]}, {"point": "saddle 1", "what": "Between the two ends of its descents, Si6–F11 forms.", "unstable_mode_per_cm": "179i", "that_mode_mostly_changes": ["Si6–F11"], "free_energy_at_25_C_kJ_per_mol": {"ωB97M-V": 37.6, "PBE0-D3(BJ)": 39.9, "r²SCAN-D4": 25.5, "LC-ωPBE-D3(BJ)": 46.1, "ωB97M-V in C-PCM": 43.4}, "energy_without_thermal_terms_by_ωB97M-V_kJ_per_mol": -45.6, "centre": "Si6", "centre's_charge": 1.91, "centre's_neighbours": [{"atoms": "Si6–O5", "group": "O(Ge), which leaves", "length_ang": 1.643, "bond_order": 0.71, "charge": -0.98, "hydrogen_bonds_accepted": 0}, {"atoms": "Si6–O7", "group": "OH", "length_ang": 1.647, "bond_order": 0.75, "charge": -0.91, "hydrogen_bonds_accepted": 0, "angle_from_the_leaving_atom": 117}, {"atoms": "Si6–O8", "group": "OH", "length_ang": 1.664, "bond_order": 0.7, "charge": -0.89, "hydrogen_bonds_accepted": 1, "angle_from_the_leaving_atom": 117}, {"atoms": "Si6–O9", "group": "OH", "length_ang": 1.686, "bond_order": 0.64, "charge": -0.91, "hydrogen_bonds_accepted": 1, "angle_from_the_leaving_atom": 98}, {"atoms": "Si6–F11", "group": "F", "length_ang": 2.184, "bond_order": 0.22, "charge": -0.64, "hydrogen_bonds_accepted": 1, "angle_from_the_leaving_atom": 83}]}, {"point": "intermediate 1", "what": "an adduct", "molecules": "GeSiH₆O₇F⁻ + HF₂⁻ + H₃O⁺ + 2 H₂O", "free_energy_at_25_C_kJ_per_mol": {"ωB97M-V": 19.2, "PBE0-D3(BJ)": 22.8, "r²SCAN-D4": 8.5, "LC-ωPBE-D3(BJ)": 27.4, "ωB97M-V in C-PCM": 29.8}, "energy_without_thermal_terms_by_ωB97M-V_kJ_per_mol": -74.0, "centre": "Si6", "centre's_charge": 1.91, "centre's_neighbours": [{"atoms": "Si6–O5", "group": "O(Ge), which leaves", "length_ang": 1.77, "bond_order": 0.51, "charge": -0.94, "hydrogen_bonds_accepted": 1}, {"atoms": "Si6–O7", "group": "OH", "length_ang": 1.702, "bond_order": 0.64, "charge": -0.86, "hydrogen_bonds_accepted": 2, "angle_from_the_leaving_atom": 90}, {"atoms": "Si6–O8", "group": "OH", "length_ang": 1.68, "bond_order": 0.69, "charge": -0.9, "hydrogen_bonds_accepted": 0, "angle_from_the_leaving_atom": 89}, {"atoms": "Si6–O9", "group": "OH", "length_ang": 1.673, "bond_order": 0.71, "charge": -0.92, "hydrogen_bonds_accepted": 0, "angle_from_the_leaving_atom": 89}, {"atoms": "Si6–F10", "group": "F", "length_ang": 1.739, "bond_order": 0.49, "charge": -0.66, "hydrogen_bonds_accepted": 0, "angle_from_the_leaving_atom": 179}]}, {"point": "saddle 2", "what": "Between the two ends of its descents, H26 moves from O14 to O5.", "unstable_mode_per_cm": "594i", "that_mode_mostly_changes": ["O14–H26", "O5–H26"], "free_energy_at_25_C_kJ_per_mol": {"ωB97M-V": 14.0, "PBE0-D3(BJ)": 17.1, "r²SCAN-D4": -0.6, "LC-ωPBE-D3(BJ)": 23.0, "ωB97M-V in C-PCM": 25.8}, "energy_without_thermal_terms_by_ωB97M-V_kJ_per_mol": -73.1, "note": "By ωB97M-V, with the thermal terms, it lies under a neighbouring minimum, and so is no barrier from that side.", "centre": "Si6", "centre's_charge": 1.92, "centre's_neighbours": [{"atoms": "Si6–O5", "group": "OH(Ge), which leaves", "length_ang": 1.837, "bond_order": 0.45, "charge": -0.88, "hydrogen_bonds_accepted": 0}, {"atoms": "Si6–O7", "group": "OH", "length_ang": 1.692, "bond_order": 0.65, "charge": -0.86, "hydrogen_bonds_accepted": 2, "angle_from_the_leaving_atom": 88}, {"atoms": "Si6–O8", "group": "OH", "length_ang": 1.673, "bond_order": 0.69, "charge": -0.9, "hydrogen_bonds_accepted": 0, "angle_from_the_leaving_atom": 86}, {"atoms": "Si6–O9", "group": "OH", "length_ang": 1.665, "bond_order": 0.72, "charge": -0.92, "hydrogen_bonds_accepted": 0, "angle_from_the_leaving_atom": 91}, {"atoms": "Si6–F10", "group": "F", "length_ang": 1.705, "bond_order": 0.51, "charge": -0.65, "hydrogen_bonds_accepted": 0, "angle_from_the_leaving_atom": 179}], "other_changing_bonds": [{"atoms": "O5–H26", "length_ang": 1.199, "bond_order": 0.42}, {"atoms": "O14–H26", "length_ang": 1.221, "bond_order": 0.41}]}, {"point": "intermediate 2", "what": "an adduct", "molecules": "GeSiH₇O₇F + HF₂⁻ + 3 H₂O", "free_energy_at_25_C_kJ_per_mol": {"ωB97M-V": 14.3, "PBE0-D3(BJ)": 20.0, "r²SCAN-D4": 6.2, "LC-ωPBE-D3(BJ)": 23.7, "ωB97M-V in C-PCM": 20.4}, "energy_without_thermal_terms_by_ωB97M-V_kJ_per_mol": -74.7, "centre": "Si6", "centre's_charge": 1.93, "centre's_neighbours": [{"atoms": "Si6–O5", "group": "OH(Ge), which leaves", "length_ang": 1.854, "bond_order": 0.41, "charge": -0.82, "hydrogen_bonds_accepted": 0}, {"atoms": "Si6–O7", "group": "OH", "length_ang": 1.685, "bond_order": 0.66, "charge": -0.86, "hydrogen_bonds_accepted": 2, "angle_from_the_leaving_atom": 88}, {"atoms": "Si6–O8", "group": "OH", "length_ang": 1.667, "bond_order": 0.7, "charge": -0.9, "hydrogen_bonds_accepted": 0, "angle_from_the_leaving_atom": 85}, {"atoms": "Si6–O9", "group": "OH", "length_ang": 1.661, "bond_order": 0.72, "charge": -0.92, "hydrogen_bonds_accepted": 0, "angle_from_the_leaving_atom": 87}, {"atoms": "Si6–F10", "group": "F", "length_ang": 1.704, "bond_order": 0.52, "charge": -0.64, "hydrogen_bonds_accepted": 0, "angle_from_the_leaving_atom": 178}]}, {"point": "saddle 3", "what": "Between the two ends of its descents, Si6–O5 breaks and H22 moves from F12 to F11.", "unstable_mode_per_cm": "115i", "that_mode_mostly_changes": ["O5–Si6"], "free_energy_at_25_C_kJ_per_mol": {"ωB97M-V": 12.5, "PBE0-D3(BJ)": 21.9, "r²SCAN-D4": 6.6, "LC-ωPBE-D3(BJ)": 27.2, "ωB97M-V in C-PCM": 19.7}, "energy_without_thermal_terms_by_ωB97M-V_kJ_per_mol": -72.1, "note": "By ωB97M-V, with the thermal terms, it lies under a neighbouring minimum, and so is no barrier from that side.", "centre": "Si6", "centre's_charge": 1.95, "centre's_neighbours": [{"atoms": "Si6–O5", "group": "OH(Ge), which leaves", "length_ang": 2.212, "bond_order": 0.22, "charge": -0.83, "hydrogen_bonds_accepted": 0}, {"atoms": "Si6–O7", "group": "OH", "length_ang": 1.638, "bond_order": 0.75, "charge": -0.92, "hydrogen_bonds_accepted": 1, "angle_from_the_leaving_atom": 86}, {"atoms": "Si6–O8", "group": "OH", "length_ang": 1.653, "bond_order": 0.71, "charge": -0.9, "hydrogen_bonds_accepted": 0, "angle_from_the_leaving_atom": 79}, {"atoms": "Si6–O9", "group": "OH", "length_ang": 1.644, "bond_order": 0.75, "charge": -0.91, "hydrogen_bonds_accepted": 0, "angle_from_the_leaving_atom": 84}, {"atoms": "Si6–F10", "group": "F", "length_ang": 1.653, "bond_order": 0.56, "charge": -0.62, "hydrogen_bonds_accepted": 0, "angle_from_the_leaving_atom": 176}], "other_changing_bonds": [{"atoms": "F11–H22", "length_ang": 1.132, "bond_order": 0.42}, {"atoms": "F12–H22", "length_ang": 1.156, "bond_order": 0.4}]}, {"point": "the products' complex", "molecules": "GeH₄O₄ + SiH₃O₃F + HF₂⁻ + 3 H₂O", "free_energy_at_25_C_kJ_per_mol": {"ωB97M-V": -11.0, "PBE0-D3(BJ)": -13.5, "r²SCAN-D4": -22.3, "LC-ωPBE-D3(BJ)": -1.3, "ωB97M-V in C-PCM": -6.4}, "energy_without_thermal_terms_by_ωB97M-V_kJ_per_mol": -91.7, "centre": "Si6", "centre's_charge": 1.99, "centre's_neighbours": [{"atoms": "Si6–O5", "group": "OH(Ge), which leaves", "length_ang": 3.455, "bond_order": 0, "charge": -0.86, "hydrogen_bonds_accepted": 1}, {"atoms": "Si6–O7", "group": "OH", "length_ang": 1.619, "bond_order": 0.79, "charge": -0.94, "hydrogen_bonds_accepted": 0}, {"atoms": "Si6–O8", "group": "OH", "length_ang": 1.628, "bond_order": 0.77, "charge": -0.93, "hydrogen_bonds_accepted": 0}, {"atoms": "Si6–O9", "group": "OH", "length_ang": 1.633, "bond_order": 0.74, "charge": -0.92, "hydrogen_bonds_accepted": 1}, {"atoms": "Si6–F10", "group": "F", "length_ang": 1.604, "bond_order": 0.63, "charge": -0.59, "hydrogen_bonds_accepted": 0}]}], "barrier": {"at_25_C_kJ_per_mol": {"ωB97M-V": 38.8, "PBE0-D3(BJ)": 48.1, "r²SCAN-D4": 41.6, "LC-ωPBE-D3(BJ)": 46.1, "ωB97M-V in C-PCM": 43.4}, "range_over_the_methods_kJ_per_mol": 9.3, "that_range_as_percent_of_ωB97M-V's_barrier": 24, "by_ωB97M-V_it_runs": "from the reactants' complex to saddle 1", "its_parts_by_ωB97M-V_kJ_per_mol": {"energy_in_a_vacuum": 24.4, "the_continuum": 7.3, "zero_point_energy": 3.9, "thermal_enthalpy": -2.9, "minus_T_times_entropy": 6.1}, "the_same_rise_by_the_structures'_B3LYP-D4_kJ_per_mol": 55.5}, "rates": [{"celsius": 25, "barrier_by_ωB97M-V_kJ_per_mol": 38.8, "log10_of_the_rate_per_second_with_1_mol_per_L_of_etchant": {"ωB97M-V": 6.0, "PBE0-D3(BJ)": 4.4, "r²SCAN-D4": 5.5, "LC-ωPBE-D3(BJ)": 4.7, "ωB97M-V in C-PCM": 5.2}, "log10_of_the_dilute_rate_constant_from_the_separate_reactants_by_ωB97M-V_L_per_mol_s": 6.2}, {"celsius": 80, "barrier_by_ωB97M-V_kJ_per_mol": 50.9, "log10_of_the_rate_per_second_with_1_mol_per_L_of_etchant": {"ωB97M-V": 5.3, "PBE0-D3(BJ)": 5.0, "r²SCAN-D4": 6.6, "LC-ωPBE-D3(BJ)": 4.1, "ωB97M-V in C-PCM": 4.5}}], "net_reaction": {"about": "That bond's reaction with the neutral reagent, between separate molecules in the continuum with no explicit water, each at 1 mol/L but for water, which is pure. Against eight measured equilibria, ωB97M-V's net reactions are 28 kJ/mol (109%) too favourable for the four in which HF replaces a borate's OH, and 6 (47%) off on average for the rest. Against the NBS tables (Wagman et al., J. Phys. Chem. Ref. Data 11, Suppl. 2, 1982), ωB97M-V in SMD hydrates a lone HF 14 kJ/mol (43%) too weakly, and a water 4 kJ/mol (16%) too strongly, which by itself makes the side with HF too high.", "smiles": "F + O[Si](O)(O)[O][Ge]([OH])([OH])[OH] >> O[Si](O)(O)F + [OH][Ge]([OH])([OH])[OH]", "free_energy_at_25_C_kJ_per_mol": {"ωB97M-V": -38.8, "PBE0-D3(BJ)": -37.1, "r²SCAN-D4": -41.7, "LC-ωPBE-D3(BJ)": -36.3, "CCSD(T)": -39.4, "ωB97M-V in C-PCM": -31.8}, "energy_without_thermal_terms_by_ωB97M-V_kJ_per_mol": -24.8}, "starts_in_the_search": 9860, "series": ["Si(OH)₃ bound to a glass's dopant through O, in which what changes is the group that leaves", "Si(OH)₃–OGe(OH)₃ with each etchant"], "structures_ang": {"the separate cluster": ["O -1.145 -2.128 1.413", "Si -1.057 -1.070 0.176", "O -1.790 -1.889 -1.027", "O -1.764 0.378 0.505", "O 0.479 -0.674 -0.190", "Ge 1.446 0.813 -0.302", "O 2.186 0.956 -1.899", "O 0.400 2.188 0.100", "O 2.875 0.705 0.730", "H -0.761 -1.883 2.269", "H -1.854 -1.479 -1.903", "H -2.700 0.430 0.749", "H 1.532 1.091 -2.604", "H -0.502 1.864 0.307", "H 2.654 0.698 1.676"], "the reactants' complex": ["O 2.028 -1.368 -1.637", "Ge 1.936 0.191 -0.819", "O 2.055 0.089 0.943", "O 3.312 1.193 -1.299", "O 0.472 1.071 -1.284", "Si -1.145 0.984 -1.449", "O -1.793 2.380 -0.923", "O -1.800 -0.253 -0.603", "O -1.565 0.731 -3.012", "F -0.531 3.497 1.131", "F -1.553 -2.738 -1.370", "F 0.527 -3.265 -0.566", "O -1.473 -0.413 2.091", "O 0.274 1.620 2.323", "O 0.780 -2.052 1.842", "H 1.464 -2.074 -1.225", "H 1.631 -0.754 1.298", "H 3.245 1.508 -2.215", "H -1.349 2.844 -0.173", "H -1.722 -1.185 -0.934", "H -1.178 1.298 -3.696", "H -0.570 -3.015 -0.992", "H 1.007 1.185 1.815", "H -1.719 -0.355 1.135", "H -2.301 -0.514 2.585", "H -0.154 2.643 1.675", "H -0.443 0.929 2.334", "H -0.082 -1.611 2.012", "H 0.647 -2.566 1.013"], "saddle 1": ["O -1.231 1.973 2.281", "Ge -1.287 0.659 1.089", "O -2.399 -0.550 1.707", "O -1.860 1.206 -0.506", "O 0.346 -0.010 0.894", "Si 1.820 0.713 0.814", "O 3.045 0.023 1.673", "O 2.181 1.540 -0.584", "O 1.496 2.042 1.799", "F -0.668 -3.802 0.294", "F 2.270 -0.968 -0.505", "F -2.656 -2.676 0.136", "O 0.517 -2.310 -1.448", "O -0.043 2.913 -1.538", "O -1.732 -1.157 -1.962", "H -0.292 2.268 2.324", "H -2.511 -1.332 1.107", "H -1.230 1.873 -0.901", "H 3.397 -0.777 1.254", "H 2.459 0.951 -1.303", "H 2.160 2.744 1.839", "H -0.307 -1.754 -1.704", "H 0.802 2.515 -1.224", "H 1.274 -1.690 -1.014", "H 0.178 -2.942 -0.749", "H -1.645 -3.281 0.239", "H -0.080 3.787 -1.120", "H -2.226 -1.706 -1.314", "H -1.779 -0.251 -1.578"], "intermediate 1": ["O -2.225 -1.270 -1.748", "Ge -1.929 -0.933 -0.034", "O -3.570 -0.663 0.594", "O -1.224 -2.329 0.802", "O -0.893 0.502 0.086", "Si -0.412 1.347 1.564", "O 1.147 0.676 1.443", "O -1.618 0.530 2.400", "O -0.686 2.809 0.799", "F 0.068 2.159 3.026", "F 0.074 -1.137 -3.157", "F 1.762 -2.299 -2.038", "O 1.452 -1.984 0.702", "O 0.309 1.093 -2.047", "O 2.584 1.214 -0.855", "H -1.394 -1.293 -2.282", "H -3.486 -0.231 1.463", "H -0.228 -2.278 0.790", "H 1.720 0.919 2.186", "H -1.651 0.714 3.349", "H -0.462 3.574 1.347", "H 1.017 -1.801 -2.542", "H 3.160 0.460 -1.062", "H 1.413 -1.025 0.920", "H 1.630 -2.031 -0.260", "H -0.237 0.901 -1.176", "H 1.271 1.157 -1.706", "H 2.171 0.996 0.015", "H 0.239 0.226 -2.581"], "saddle 2": ["O -2.218 -1.090 -1.746", "Ge -1.946 -0.799 -0.023", "O -3.568 -0.406 0.571", "O -1.318 -2.222 0.813", "O -0.815 0.593 0.113", "Si -0.273 1.384 1.680", "O 1.233 0.638 1.480", "O -1.526 0.551 2.412", "O -0.488 2.899 1.023", "F 0.223 2.079 3.155", "F 0.111 -1.140 -3.082", "F 1.981 -1.827 -1.928", "O 1.357 -2.052 0.763", "O 0.262 1.231 -1.957", "O 2.669 0.770 -0.940", "H -1.375 -1.194 -2.251", "H -3.485 -0.029 1.464", "H -0.318 -2.236 0.795", "H 1.850 0.835 2.201", "H -1.579 0.642 3.374", "H -0.863 2.915 0.132", "H 1.103 -1.530 -2.476", "H 2.652 -0.157 -1.250", "H 1.377 -1.108 1.038", "H 1.605 -2.034 -0.184", "H -0.298 0.924 -0.917", "H 1.228 1.209 -1.688", "H 2.260 0.732 -0.046", "H 0.159 0.422 -2.525"], "intermediate 2": ["O -2.259 -1.171 -1.784", "Ge -1.979 -0.899 -0.068", "O -3.578 -0.489 0.562", "O -1.295 -2.279 0.785", "O -0.845 0.519 0.069", "Si -0.318 1.376 1.626", "O 1.190 0.644 1.453", "O -1.562 0.532 2.348", "O -0.572 2.811 0.829", "F 0.137 2.131 3.085", "F -0.013 -1.263 -3.157", "F 1.728 -2.276 -2.024", "O 1.362 -2.033 0.675", "O 0.282 1.158 -2.082", "O 2.714 1.154 -0.845", "H -1.420 -1.266 -2.308", "H -3.465 -0.101 1.448", "H -0.293 -2.259 0.759", "H 1.797 0.836 2.184", "H -1.638 0.635 3.307", "H -0.348 3.595 1.351", "H 0.932 -1.824 -2.548", "H 3.219 0.355 -1.060", "H 1.383 -1.080 0.910", "H 1.553 -2.074 -0.287", "H -0.391 0.815 -0.836", "H 1.226 1.193 -1.785", "H 2.248 0.941 -0.006", "H 0.206 0.319 -2.599"], "saddle 3": ["O -2.260 -1.241 -1.721", "Ge -1.982 -0.780 -0.035", "O -3.589 -0.324 0.554", "O -1.362 -2.114 0.945", "O -0.850 0.601 0.008", "Si -0.124 1.595 1.845", "O 1.273 0.771 1.610", "O -1.435 0.766 2.416", "O -0.342 2.971 0.972", "F 0.301 2.380 3.237", "F 0.145 -1.371 -2.978", "F 1.999 -1.681 -1.673", "O 1.322 -1.832 0.881", "O 0.235 1.314 -2.267", "O 2.651 0.946 -0.963", "H -1.407 -1.350 -2.205", "H -3.502 0.101 1.425", "H -0.369 -2.103 0.960", "H 1.241 -0.184 1.345", "H -1.573 0.808 3.374", "H -0.688 2.873 0.075", "H 1.060 -1.542 -2.333", "H 2.557 -0.003 -1.190", "H 1.924 -2.407 1.377", "H 1.619 -1.860 -0.063", "H -0.460 0.867 -0.887", "H 1.156 1.332 -1.911", "H 2.276 1.012 -0.062", "H 0.181 0.456 -2.735"], "the products' complex": ["O 2.845 0.677 0.900", "Ge 1.593 0.529 -0.329", "O 1.088 -1.167 -0.607", "O 2.290 1.125 -1.830", "O 0.146 1.513 0.032", "Si -2.222 -0.327 -1.683", "O -2.710 -0.847 -0.230", "O -1.929 1.274 -1.736", "O -0.983 -1.204 -2.283", "F -3.434 -0.575 -2.704", "F 0.734 -2.634 1.583", "F -0.028 -1.240 3.250", "O -1.529 0.377 1.841", "O 1.878 0.625 3.404", "O 0.813 0.254 -3.942", "H 2.478 0.672 1.829", "H 0.963 -1.697 0.220", "H 1.763 0.840 -2.624", "H -2.330 -0.417 0.585", "H -1.160 1.557 -1.182", "H -0.209 -1.330 -1.664", "H 0.380 -2.005 2.367", "H -1.022 -0.228 2.443", "H -2.069 0.944 2.412", "H -0.391 1.162 0.791", "H 1.158 -0.051 3.404", "H 1.436 1.462 3.616", "H 0.336 0.982 -4.371", "H 0.117 -0.271 -3.492"]}, "run_times": ["search by a learned potential (OrbMol-v2) plus a model of solvation (29 atoms): 614 s on 32 vCPUs (AMD EPYC).", "convergence of saddles, with the descents to their ends, by B3LYP-D4 in C-PCM water, in PySCF, 3 runs (29 atoms): 636 to 905 s each on 16 vCPUs (AMD EPYC).", "relaxation of the lowest candidates by B3LYP-D4 in C-PCM water, in PySCF, 5 runs (29 atoms): 67 to 794 s each on 16 vCPUs (AMD EPYC).", "vibrations by B3LYP-D4 in C-PCM water, in PySCF, 7 runs (29 atoms): 725 to 1,567 s each on 32 vCPUs (AMD EPYC, Intel Xeon).", "search by a learned potential (OrbMol-v2) plus a model of solvation, 2 runs (14 to 15 atoms): 124 to 416 s each on 16 vCPUs (AMD EPYC).", "relaxation of the lowest candidates by B3LYP-D4 in C-PCM water, in PySCF (15 atoms): 271 s on 8 vCPUs (AMD EPYC).", "vibrations by B3LYP-D4 in C-PCM water, in PySCF (15 atoms): 193 s on 16 vCPUs (AMD EPYC).", "relaxation of the lowest candidates by B3LYP-D4 in C-PCM water, in PySCF, 4 runs (2 to 14 atoms): 12 to 109 s each on 4 vCPUs (AMD EPYC, Intel Xeon).", "vibrations by B3LYP-D4 in C-PCM water, in PySCF, 4 runs (2 to 14 atoms): 7 to 177 s each on 4 vCPUs (AMD EPYC).", "search by a learned potential (OrbMol-v2) plus a model of solvation, 3 runs (2 to 9 atoms): 11 to 198 s each on 4 vCPUs (AMD EPYC, Intel Xeon).", "def2-TZVPD single points in PySCF, in four functionals in SMD water, and in ωB97M-V also in C-PCM and a vacuum, 7 runs (29 atoms): 807 to 1,221 s each on 8 vCPUs (AMD EPYC, Intel Xeon).", "def2-TZVPD single points in PySCF, in four functionals in SMD water, and in ωB97M-V also in C-PCM and a vacuum, 5 runs (2 to 15 atoms): 11 to 352 s each on 4 vCPUs (AMD EPYC, Intel Xeon)."]}